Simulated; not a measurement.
{"formula": "KEuPd4", "space_group": "F-43m", "property": "electric field gradients and quadrupole couplings", "method": {"name": "r²SCAN", "program": "our DFT code", "known_error": "In our tests on 74 crystals, none a known magnet or with a U, 83 quadrupole couplings lay typically 10% from the measured ones, but small ones can be far off, and in four salts with nearly degenerate d orbitals Fe's Mössbauer splittings were mostly 1.6 to 3 times too large."}, "notes": ["The gradients are for atoms at rest. Vzz is the tensor's principal value of largest size. A coupling is the size of eQVzz/h, for the isotope's tabulated quadrupole moment Q (Stone, IAEA, INDC(NDS)-0833, 2021).", "Spin–orbit coupling is left out, which can move the gradients at and beside Eu. In our tests it moved some heavy elements' by next to nothing, and Bi's in Bi₂Se₃ by over half.", "The gradient at Pd is what is left of large parts that cancel. In our repeats of gradients over 0.3 × 10²¹ V/m² that passed our other checks, our DFT code's and VASP's sizes differed by over a quarter at 3 of 36 sites of Pd and 12 of 55 of Pt.", "The gradients are those of the magnetic state, whose order, uneven filling of the orbitals or slight distortion can give a site a gradient or an asymmetry that the structure's symmetry forbids. Where it makes a site's atoms differ, the largest is given. An NQR line leaves out the hyperfine field of that order, which would split it.", "The remaining notes are on the crystal's structure and ground state.", "r²SCAN puts Eu's filled 4f levels too high, which narrows the gap of a compound of divalent Eu or closes it, and its volume can be 5% too small.", "r²SCAN can choose the wrong magnetic order in a metal."], "caution": "The crystal's structure or ground state is in some doubt; see the notes after the results.", "structure": {"cell": {"a": 7.779}, "sites": [["K", "4a", 0, 0, 0], ["Eu", "4c", 0.25, 0.25, 0.25], ["Pd", "16e", 0.6248, 0.6248, 0.6248]], "relaxed_in": "r²SCAN", "starting_structure": "a calculated one from the Open Quantum Materials Database"}, "values": {"sites": {"K": {"Vzz_1e21_V_per_m2": 0.0}, "Eu": {"Vzz_1e21_V_per_m2": 0.0}, "Pd": {"Vzz_1e21_V_per_m2": -10.2, "asymmetry": 0.0, "Vzz_axis": "along ⟨111⟩", "isotope": "105Pd", "quadrupole_coupling_size_MHz": 163, "highest_NQR_line_MHz": 49.0}}}, "ground_state": {"method": "r²SCAN", "program": "our DFT code", "energy_above_hull_meV_per_atom": 0, "magnetic_order": "ferromagnetic", "kind_of_order_is_decided_in_this_method": false}, "notes_on_the_results": {"notes": ["Among the atoms of Pd, Vzz lies along 4 different directions.", "By Löwdin's projections, Pd's d orbitals hold 9.42 electrons, and dxy + dx²−y² − (dxz + dyz)/2 − dz² is +0.11, with z along the axis of Vzz. These counts move charge from anions to cations, so they compare only between sites with like neighbours, and to about 0.03 electron. A positive imbalance makes Vzz more positive, but uneven p orbitals, which aren't counted, often outweigh it.", "The remaining notes are on the crystal's structure and ground state.", "The magnetic order is undecided, since the lowest states are too close to rank with confidence."]}, "run_times": {"this_property": ["Our DFT code, r²SCAN single point with electric field gradients (6 atoms, 15×15×15 k-mesh, spin-polarised): 55 s on 16 vCPUs (Intel Xeon).", "Our DFT code, r²SCAN single point with electric field gradients (6 atoms, 12×12×12 k-mesh, spin-polarised): 2.3 min on 4 vCPUs (Intel Xeon).", "Our DFT code, r²SCAN single point (6 atoms, 1,024 k-points, spin-polarised): 1.7 min on 4 vCPUs (Intel Xeon).", "Together these used 30 vCPU-minutes."]}}